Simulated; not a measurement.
{"formula": "Sr2YCu2FeO7", "space_group": "Ima2", "property": "relaxed structure and formation energy", "method": {"name": "r²SCAN+U (U = 2.5 eV on Fe)", "program": "dft", "known_error": "On oxides and halides with a U in our tests, it missed measured formation enthalpies by 0.03 eV per atom and volumes by 1% on average. Its competing phases and elements may have used any of our builds. Put on one zero, their energies agreed within 0.13 meV per atom in nine of ten, but about one magnetic run in fifty ended in another state."}, "notes": ["A learned potential took the relaxation's first steps, and DFT finished it. No distortion of lower symmetry was looked for, except any that an order of spins or orbitals brings, so the crystal may be unstable against one.", "The hull is built from a list of measured and predicted phases of these elements, in the same method. Most of those were relaxed by a learned potential and then loosely by DFT, which in a few left the potential's cell as it was.", "The energies of the metals with a U, and of O₂, F₂ and Cl₂, each have a shift that is fitted to measured formation enthalpies.", "A label such as O1 counts that element's sites, in the structure's order.", "The relaxed crystal is itself among the listed phases, one from the Materials Project.", "r²SCAN binds monovalent Cu in oxides too weakly against divalent Cu and the metal, by about 0.1 eV for each Cu atom in our test against measurement. So it makes Cu₂O unstable against CuO and Cu, though the real one is stable.", "r²SCAN+U can choose the wrong magnetic order, or give one to a crystal that really has none."], "caution": "Some of these results are doubtful; see the notes after them.", "values": {"formation_energy_eV_per_atom": -2.341, "energy_above_hull_meV_per_atom": 7, "band_gap_eV": 0.5, "gap_is_direct": false, "least_direct_gap_eV": 1.2, "density_g_per_cm3": 5.51, "volume_Å3_per_atom": 12.96, "magnetic_order": "antiferromagnetic", "kind_of_order_is_decided_in_this_method": true, "net_moment_μB_per_formula_unit": 0.0, "dimensions_of_bonding": 3, "is_polar": true, "nearest_neighbours_Å": {"Fe–O": 1.87, "Cu–O": 1.92, "Y–O": 2.36, "Sr–O": 2.47}, "neighbours": {"Sr": "9 O at 2.47 to 3.07 Å", "Y": "8 O at 2.36 to 2.43 Å [YO₈ cube]", "Cu": "5 O (2 at 1.92, 2 at 1.93 and 1 at 2.38 Å) [CuO₅ square pyramid]", "Fe": "4 O (2 at 1.87 and 2 at 1.91 Å) [FeO₄, with angles of 102, 103, 107 and 137°]", "O1": "2 Fe at 1.91 Å (122° apart) and 2 Sr at 2.47 Å", "O2 and O3": "2 Cu at 1.92 to 1.93 Å (167 to 170° apart), 2 Y at 2.36 to 2.43 Å and 2 Sr at 2.75 to 2.80 Å", "O4": "1 Fe at 1.87 Å, 1 Cu at 2.38 Å and 4 Sr at 2.50 to 3.07 Å"}, "shortest_distances_of_other_pairs_Å": {"Y–Cu": 3.15, "Sr–Cu": 3.21, "Cu–Cu": 3.28, "Fe–Fe": 3.35, "Sr–Fe": 3.36, "Sr–Y": 3.45, "Sr–Sr": 3.73, "Y–Y": 3.83}, "lowest_mixture_of_other_formulas": [{"formula": "SrCuO2", "space_group": "Cmcm", "share_of_atoms": 0.41, "formation_energy_eV_per_atom": -2.015, "structure_is_from": "the Materials Project"}, {"formula": "Sr2YFe3O8", "space_group": "P4/mmm", "share_of_atoms": 0.359, "formation_energy_eV_per_atom": -2.584, "structure_is_from": "the Materials Project"}, {"formula": "Y2O3", "space_group": "Ia-3", "share_of_atoms": 0.128, "formation_energy_eV_per_atom": -3.96, "structure_is_from": "the Materials Project"}, {"formula": "CuO", "space_group": "C2/c", "share_of_atoms": 0.103, "formation_energy_eV_per_atom": -0.845, "structure_is_from": "the Materials Project"}], "energy_above_that_mixture_meV_per_atom": 7}, "structure": {"cell": {"a": 22.99, "b": 5.452, "c": 5.377}, "sites": [["Sr", "8c", 0.1499, 0.0134, 0], ["Y", "4a", 0, 0, 0.0032], ["Cu", "8c", 0.0713, 0.5004, 0.0035], ["Fe", "4b", 0.25, 0.5669, 0.9555], ["O", "4b", 0.25, 0.6138, 0.6028], ["O", "8c", 0.0615, 0.2471, 0.251], ["O", "8c", 0.0644, 0.748, 0.2558], ["O", "8c", 0.1743, 0.0394, 0.5213]], "relaxed_in": "r²SCAN+U (U = 2.5 eV on Fe)", "before_relaxation": {"source": "a calculated one from the Materials Project", "space_group": "Ima2", "cell": {"a": 23.322, "b": 5.525, "c": 5.428}, "sites": [["Sr", "8c", 0.1508, 0.0161, 0], ["Y", "4a", 0, 0, 0.0034], ["Cu", "8c", 0.0708, 0.5012, 0.0046], ["Fe", "4b", 0.25, 0.5663, 0.9621], ["O", "4b", 0.25, 0.6088, 0.6034], ["O", "8c", 0.0614, 0.2435, 0.2488], ["O", "8c", 0.0635, 0.7446, 0.2602], ["O", "8c", 0.1753, 0.0438, 0.5269]]}}, "notes_on_the_results": {"notes": ["Through its 9 O, Sr shares faces with 4 Sr, 1 Y and 4 Cu, edges with 2 Fe, and corners with 5 Sr, 4 Y and 2 Fe. Through its 8 O, Y shares faces with 2 Sr, edges with 4 Y and 8 Cu, and corners with 8 Sr. Through its 5 O, Cu shares faces with 4 Sr, edges with 4 Y, and corners with 4 Cu (Cu–O–Cu 167 to 170°) and 1 Fe. Through its 4 O, Fe shares edges with 4 Sr, and corners with 4 Sr, 2 Cu and 2 Fe (Fe–O–Fe 122°).", "The formation energy is relative to fcc Sr (ferromagnetic in r²SCAN, unlike the real metal; the moments lower that metal by about 8 meV per Sr atom), hcp Y (ferromagnetic in r²SCAN, unlike the real metal; the moments lower that metal by about 40 meV per Y atom), fcc Cu, Fe's fitted energy and O₂'s fitted energy.", "Learned potentials relaxed some other structures of this formula and put them higher, and DFT didn't calculate them, so one may still be lower. The nearest is in space group Pmmm, and is estimated to lie about 30 meV per atom higher.", "Occupations of the d shells' natural orbitals, out of 1 for each spin, with U = 2.5 eV on Fe: Fe, majority 1.00 × 2, 0.99 × 2, 0.98 and minority 0.26, 0.22, 0.21, 0.15, 0.12.", "The band gap is indirect, from a point near k = (0.03, 0.48, 0.01) to the zone-boundary point k = (0, 0.5, 0.5). The least direct gap lies at the zone-boundary point k = (0, 0.5, 0.5). Here k is in the reciprocal axes of the conventional cell.", "The crystal has moments on Cu, which has no U, and in our tests on such compounds the gap in r²SCAN+U was typically a third of HSE06's."]}, "run_times": {"relaxation_and_ground_state": ["The learned potential PET-OMat, first guess at the structure, which DFT may not use (26 atoms): 11 s on 4 vCPUs (Intel Xeon).", "r²SCAN+U single point, 4 runs (26 atoms): from 30 s (72 k-points, light settings) to 44 s (25 k-points, spin-polarised) on 4 vCPUs (AMD EPYC), summing to 2.6 min.", "r²SCAN+U single point, 18 runs (spin-polarised): from 19 s (26 atoms, 72 k-points, light settings) to 69 s (26 atoms, 147 k-points) on 16 vCPUs (AMD EPYC), summing to 12 min.", "r²SCAN+U search for the lowest filling of the orbitals (26 atoms, 9 k-points, spin-polarised, light settings): 68 s on 4 vCPUs (AMD EPYC).", "r²SCAN+U relaxation, 3 runs (26 atoms, spin-polarised): from 63 s (147 k-points, 6 steps) to 83 s (147 k-points, 5 steps) on 16 vCPUs (AMD EPYC), summing to 3.6 min.", "r²SCAN+U single point, 6 runs (26 atoms, 72 k-points, spin-polarised, light settings): 1.8 to 6.7 min each on 16 vCPUs (AMD EPYC), summing to 21 min.", "r²SCAN+U single point with band energies, 4 runs (26 atoms, 147 k-points, spin-polarised): from 64 s (bands at 30 k-points) to 1.9 min (bands at 155 k-points) on 16 vCPUs (AMD EPYC), summing to 5.6 min.", "Together these used 11 vCPU-hours."]}}